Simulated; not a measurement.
{"material": "amorphous Hf₆₆Ba₁₈Al₁₆ oxide", "family": "optical oxide films and glasses", "design": {"base": "Hf", "second": "Ba", "second_percent": 18, "third": "Al", "third_percent": 16, "fourth": null, "fourth_percent": 0}, "nominal_atomic_percent": {"Al": 5.84, "Ba": 6.57, "Hf": 24.09, "O": 63.5}, "method": "One cell of this glass, which learned potentials quenched from the melt and DFT then relaxed. One cell's values scatter about the glass's. Springs kept the hot anions from pairing. So fast a quench leaves more disorder than a real glass has, and the composition may really crystallise or unmix. VASP then calculated the cells in r²SCAN+rVV10 at one k-point, without spin. A cell counts as relaxed if no force is over 0.15 eV/Å. A learned potential proposes how the ions follow a strain or a field, and directions in which it slides are pinned. That can leave one cell's modulus a fifth too high. The moduli are Voigt's averages, an upper bound. Neighbours are counted within 1.32 times the cation's usual distance to its three nearest anions, and their means are over the cations. The mean bond length averages each kind of bond's median. The formation energy is from the elements' crystals and molecules, whose runs had their own cutoff and k-meshes, with no correction. The electrons' responses are plain r²SCAN's. The spectrum is of independent electrons on a finer mesh, with the empty bands raised by HSE06's shift. Tauc's line is fitted where α is 30,000 to 200,000 per cm, and no gap is given where it ends well below the cells' lowest transitions. The index is at 633 nm, from ε∞ in a finite field, with that spectrum's dispersion.", "check_against_measurements": {"summary": "Against measurements on dense films and bulk glasses of oxides and oxynitrides, this method's mean error, and its root-mean-square error in a change, were: density 1% low and 5% (45 cases); Young's modulus 18% low and 21% (29 cases); index 1% high and 3% (34 cases); dielectric constant κ 3% low and 37% (76 cases); Tauc gap 13% low and 23% (31 cases, and 1 with no value). Over amorphous materials of all sorts, they were 1% high and 2% for 50 bond lengths, and 1% high and 13% for 53 coordination numbers. No formation energy or thermal conductivity was compared.", "properties": {"density": {"bar": "met", "least_change_taken_as_resolved": "12%"}, "Young's modulus": {"bar": "missed, with an error in a change of 21% (23% among films), against a bar of 11% and 64% for predicting no change", "least_change_taken_as_resolved": "26%"}, "refractive index": {"bar": "missed, with an error in a change of 4.1% among films, against a bar of 3.5% and 19% for predicting no change", "least_change_taken_as_resolved": "7%"}, "dielectric constant κ": {"bar": "missed, with an error in a change of 37% (45% among films), against a bar of 15% and 90% for predicting no change", "least_change_taken_as_resolved": "57%"}, "Tauc gap": {"bar": "missed, with an error in a change of 23%, against a bar of 9% and 39% for predicting no change", "least_change_taken_as_resolved": "26%"}, "mean bond length": {"bar": "missed, with an error in a change of 2.7% among films, against a bar of 2% and 22% for predicting no change", "least_change_taken_as_resolved": "4%"}, "mean coordination number": {"bar": "missed, with an error in a change of 13% (15% among films), against a bar of 10% and 69% for predicting no change", "least_change_taken_as_resolved": "17%"}}}, "atoms_in_the_cell": {"Al": 6, "Ba": 7, "Hf": 25, "O": 66}, "density_g_per_cm3": 7.706, "youngs_modulus_gpa": 116.284, "mean_coordination": 6.421, "mean_bond_length_angstrom": 2.255, "formation_energy_ev_per_atom": -3.596, "bulk_modulus_gpa": 93.56, "shear_modulus_gpa": 44.972, "failures": [], "structure_from_the_learned_potential": {"cubic_cell_side_angstrom": 11.297, "positions_angstrom": {"Al": [[5.8, 5.997, 10.256], [6.037, 3.573, 8.643], [0.949, 2.933, 1.006], [10.534, 6.411, 10.193], [0.014, 11.234, 1.287], [4.815, 10.035, 3.019]], "Ba": [[0.261, 2.653, 4.321], [2.722, 10.419, 5.952], [3.524, 3.817, 10.693], [8.385, 3.39, 0.544], [2.443, 10.712, 9.742], [2.739, 6.655, 8.165], [9.271, 10.967, 9.776]], "Hf": [[4.122, 7.477, 0.725], [3.31, 2.657, 7.097], [0.332, 3.881, 8.982], [7.698, 5.878, 3.489], [3.352, 1.255, 1.959], [11.057, 8.527, 7.279], [6.173, 5.087, 6.188], [8.228, 0.215, 2.307], [10.67, 5.759, 2.469], [0.661, 8.499, 1.008], [5.654, 11.088, 0.369], [7.86, 7.855, 1.016], [8.088, 2.962, 4.193], [3.876, 4.437, 3.094], [5.902, 0.673, 7.896], [10.199, 5.633, 5.608], [6.194, 8.995, 9.432], [4.742, 7.389, 4.312], [10.153, 9.071, 3.753], [8.942, 3.27, 7.663], [5.195, 1.725, 4.566], [6.762, 9.13, 6.227], [9.114, 11.268, 5.851], [8.391, 6.762, 8.533], [1.511, 7.135, 4.693]], "O": [[5.484, 5.421, 4.246], [2.083, 3.959, 8.011], [4.217, 1.364, 0.185], [4.127, 8.364, 2.64], [4.745, 2.545, 2.74], [0.531, 5.363, 4.259], [0.347, 8.896, 5.178], [4.17, 5.567, 1.541], [10.651, 4.085, 6.833], [8.736, 6.016, 1.749], [4.624, 0.982, 6.356], [9.724, 0.445, 0.9], [10.044, 2.395, 8.973], [6.322, 6.967, 8.906], [2.325, 8.102, 0.2], [11.04, 4.026, 1.541], [2.117, 1.185, 7.382], [6.149, 4.295, 10.246], [9.711, 5.047, 9.181], [7.228, 2.233, 8.292], [3.21, 7.865, 5.576], [0.392, 10.201, 11.171], [0.621, 6.682, 6.459], [9.572, 6.99, 3.993], [8.499, 9.359, 5.177], [4.671, 9.238, 10.731], [8.987, 9.24, 2.073], [7.154, 1.064, 0.814], [8.607, 6.913, 10.567], [6.738, 7.455, 2.871], [6.127, 7.091, 0.294], [1.066, 2.853, 10.58], [6.129, 7.18, 5.987], [0.582, 7.498, 2.843], [6.358, 10.349, 2.175], [5.303, 9.789, 7.691], [6.346, 3.128, 5.514], [7.297, 11.179, 6.673], [10.898, 6.871, 0.589], [4.076, 6.302, 10.288], [0.331, 9.958, 2.455], [8.076, 5.043, 5.422], [3.902, 10.656, 1.509], [9.101, 2.018, 2.804], [7.053, 1.073, 3.988], [9.861, 11.128, 4.004], [9.129, 2.064, 5.938], [5.379, 9.407, 4.687], [7.174, 4.071, 2.813], [6.225, 11.168, 9.67], [1.178, 1.232, 1.636], [1.511, 9.045, 7.973], [3.053, 6.061, 3.906], [9.686, 4.375, 3.863], [4.853, 4.492, 7.556], [7.799, 8.778, 8.069], [3.468, 3.085, 5.041], [10.271, 10.456, 7.21], [7.424, 9.427, 11.02], [0.809, 5.612, 9.801], [2.437, 3.344, 1.944], [7.445, 4.783, 7.886], [3.945, 0.244, 3.755], [10.394, 7.79, 9.05], [9.389, 7.038, 6.792], [4.694, 2.246, 8.653]]}}, "structure_relaxed_by_dft": {"cubic_cell_side_angstrom": 11.269, "positions_angstrom": {"Al": [[5.79, 5.99, 10.241], [6.023, 3.562, 8.629], [0.951, 2.92, 0.993], [10.492, 6.373, 10.161], [0.012, 11.209, 1.29], [4.793, 10.013, 3.01]], "Ba": [[0.243, 2.617, 4.261], [2.744, 10.364, 5.963], [3.508, 3.822, 10.654], [8.35, 3.38, 0.567], [2.435, 10.691, 9.727], [2.735, 6.633, 8.131], [9.252, 10.984, 9.75]], "Hf": [[4.1, 7.486, 0.705], [3.305, 2.652, 7.069], [0.335, 3.853, 8.943], [7.684, 5.862, 3.495], [3.336, 1.258, 1.949], [11.028, 8.501, 7.254], [6.154, 5.073, 6.175], [8.213, 0.206, 2.32], [10.649, 5.746, 2.455], [0.631, 8.482, 0.99], [5.651, 11.071, 0.374], [7.843, 7.834, 1.013], [8.065, 2.951, 4.21], [3.884, 4.421, 3.07], [5.88, 0.671, 7.886], [10.185, 5.609, 5.594], [6.183, 8.981, 9.409], [4.745, 7.364, 4.286], [10.135, 9.046, 3.756], [8.921, 3.281, 7.668], [5.175, 1.711, 4.55], [6.739, 9.122, 6.206], [9.088, 11.252, 5.838], [8.359, 6.751, 8.502], [1.517, 7.107, 4.666]], "O": [[5.479, 5.404, 4.235], [2.094, 3.965, 7.989], [4.207, 1.365, 0.173], [4.103, 8.349, 2.631], [4.746, 2.532, 2.726], [0.539, 5.333, 4.233], [0.365, 8.875, 5.168], [4.168, 5.57, 1.528], [10.645, 4.059, 6.821], [8.711, 6.006, 1.754], [4.606, 0.982, 6.342], [9.696, 0.457, 0.916], [10.012, 2.371, 8.97], [6.304, 6.955, 8.885], [2.299, 8.105, 0.176], [11.017, 4.007, 1.537], [2.087, 1.192, 7.363], [6.132, 4.286, 10.232], [9.68, 5.004, 9.136], [7.212, 2.228, 8.265], [3.211, 7.832, 5.568], [0.361, 10.186, 11.134], [0.612, 6.662, 6.43], [9.562, 6.974, 3.999], [8.475, 9.341, 5.158], [4.657, 9.22, 10.714], [8.993, 9.204, 2.061], [7.141, 1.072, 0.828], [8.583, 6.872, 10.539], [6.714, 7.443, 2.873], [6.107, 7.095, 0.296], [1.07, 2.816, 10.542], [6.14, 7.161, 5.959], [0.585, 7.484, 2.824], [6.354, 10.314, 2.182], [5.272, 9.777, 7.677], [6.314, 3.122, 5.503], [7.275, 11.158, 6.662], [10.865, 6.832, 0.581], [4.066, 6.303, 10.256], [0.342, 9.938, 2.453], [8.064, 5.01, 5.429], [3.908, 10.635, 1.506], [9.092, 2.018, 2.822], [7.041, 1.059, 3.992], [9.843, 11.106, 3.994], [9.108, 2.067, 5.929], [5.359, 9.394, 4.673], [7.148, 4.056, 2.818], [6.229, 11.139, 9.652], [1.177, 1.231, 1.639], [1.506, 9.014, 7.958], [3.062, 6.04, 3.888], [9.644, 4.385, 3.839], [4.834, 4.477, 7.547], [7.776, 8.772, 8.052], [3.461, 3.083, 5.016], [10.245, 10.43, 7.187], [7.413, 9.414, 11.0], [0.798, 5.58, 9.779], [2.439, 3.34, 1.927], [7.411, 4.773, 7.877], [3.906, 0.244, 3.748], [10.36, 7.753, 9.019], [9.356, 7.021, 6.767], [4.679, 2.237, 8.638]]}}, "run_times": ["melt and quench on the learned potential PET-MAD-S 1.6 (with VASP's single points, to correct its pressure), 6 runs (99 to 104 atoms): 4,669 to 8,162 s each on 4 vCPUs (AMD EPYC, Intel Xeon).", "r²SCAN+rVV10 relaxation in VASP, 6 runs (99 to 104 atoms): 313 to 1,071 s each on 16 vCPUs (AMD EPYC, Intel Xeon).", "r²SCAN response to a field in VASP, 4 runs (99 to 101 atoms): 1,010 to 2,161 s each on 16 vCPUs (AMD EPYC, Intel Xeon).", "r²SCAN+rVV10 force constants in VASP, 4 runs (99 to 101 atoms): 549 to 1,147 s each on 16 vCPUs (AMD EPYC, Intel Xeon).", "r²SCAN+rVV10 elastic constants in VASP, 6 runs (99 to 104 atoms): 911 to 1,730 s each on 16 vCPUs (AMD EPYC, Intel Xeon).", "HSE06 levels in VASP, 4 runs (99 to 101 atoms): 273 to 371 s each on 16 vCPUs (AMD EPYC).", "r²SCAN optical spectrum in VASP, 4 runs (99 to 101 atoms): 624 to 970 s each on 16 vCPUs (AMD EPYC)."]}